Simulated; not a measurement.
{"formula": "RbK2Tl3I6", "space_group": "C2/m", "property": "refractive index and optical absorption", "method": {"name": "r²SCAN with spin–orbit coupling, by independent particles, with the shift that would give HSE06's gap without the coupling, and without excitons, local fields or phonons", "program": "dft", "known_error": "In our tests it missed 15 measured gaps of compounds of Tl, Pb or Bi by 0.4 eV on average, mostly too low, and eight refractive indices were 4% too high."}, "notes": ["Each transition is smeared by 0.1 eV, which limits how well an onset is placed.", "In our tests on five halides of Tl or Pb, HSE06's gap with the coupling was 0.4 to 1.0 eV narrower than the measured one.", "The remaining notes are on the crystal's structure and ground state.", "Without spin–orbit coupling, the gap in r²SCAN+rVV10 of a halide of Tl or Pb is typically about 10% too narrow.", "With spin–orbit coupling a gap in r²SCAN+rVV10 is usually too narrow, so it needn't be nearer the real one than the gap without."], "values": {"refractive_index_at_long_wavelengths": 2.03, "electronic_permittivity": 4.13, "refractive_index_at_589_nm": 2.14, "refractive_index_at_589_nm_by_polarisation": {"at 36° from c": 2.13, "along b": 2.14, "at 49° from a": 2.14}, "birefringence_at_long_wavelengths": 0.01, "birefringence_at_589_nm": 0.017, "abbe_number": 13, "onset_of_direct_absorption_at_1_per_μm_eV": 3.45, "onset_above_band_gap_eV": 0.09, "onset_of_direct_absorption_at_10_per_μm_eV": 3.87, "direct_absorption_at_589_nm_per_μm": 0, "efficiency_of_an_ideal_solar_cell_0.5_μm_thick_by_direct_absorption_percent": 1.5}, "structure": {"cell": {"a": 21.715, "b": 4.965, "c": 9.985, "beta": 103.53}, "sites": [["Rb", "2a", 0, 0, 0], ["K", "4i", 0.3321, 0, 0.6644], ["Tl", "2c", 0, 0, 0.5], ["Tl", "4i", 0.3346, 0, 0.1674], ["I", "4i", 0.1667, 0, 0.5841], ["I", "4i", 0.1707, 0, 0.0873], ["I", "4i", 0.4978, 0, 0.7414]], "relaxed_in": "r²SCAN+rVV10", "starting_structure": "a calculated one from the Alexandria database"}, "ground_state": {"method": "r²SCAN+rVV10", "program": "dft", "energy_above_hull_meV_per_atom": 17, "magnetic_order": "none"}, "notes_on_the_results": {"notes": ["Every transition is moved up by 0.33 eV, which without the coupling would make the least direct gap 3.77 eV, as in HSE06. The coupling narrows r²SCAN's least direct gap by 0.40 eV, to 3.04 eV, which the shift makes 3.37 eV. It narrows r²SCAN's band gap by 0.40 eV, and the same change turns the 3.77 eV in HSE06 into 3.37 eV.", "The polarisations' onsets lie close together: their spread, from where one reaches 1 per μm to where all do, is 0.02 eV.", "Up to 10 eV, the mean ε₂, smoothed by 0.1 eV, has peaks of 5.6 at 4.5 eV and 6.6 at 5.8 eV.", "Without the coupling, by the same functional and shift, absorption would reach 1 per μm at 3.98 eV, which is 0.21 eV above its band gap of 3.77 eV; the spread between polarisations would be 0.38 eV; the index at 589 nm would be 2.09; the Abbe number would be 16.2; a film's efficiency would be 0.1%."]}, "run_times": {"this_property": ["r²SCAN single point (12 atoms, 24 k-points): 11 s on 4 vCPUs (Intel Xeon).", "r²SCAN single point (12 atoms, 96 k-points): 14 s on 16 vCPUs (Intel Xeon).", "r²SCAN single point with band energies (12 atoms, 24 k-points, bands at 61 k-points): 14 s on 16 vCPUs (Intel Xeon).", "r²SCAN single point with band energies (12 atoms, 24 k-points, bands at 18 k-points): 24 s on 4 vCPUs (Intel Xeon).", "HSE06 single point with band energies (12 atoms, 15 k-points, bands at 6 k-points): 16 s on 16 vCPUs (AMD EPYC).", "r²SCAN+SOC single point with band energies (12 atoms, 24 k-points, with a search for the band edges over many further k-points): 21 s on 16 vCPUs (AMD EPYC).", "r²SCAN+SOC single point with independent-particle optics (12 atoms, 80 k-points, 640-point k-mesh for the optics, 342 bands): 9.9 min on 16 vCPUs (AMD EPYC).", "r²SCAN single point with independent-particle optics (12 atoms, 80 k-points, 640-point k-mesh for the optics, 171 bands): 47 s on 16 vCPUs (AMD EPYC).", "r²SCAN single point with independent-particle optics (12 atoms, 36 k-points, 171 bands, k·p interpolation between the k-points): 1.7 min on 4 vCPUs (Intel Xeon).", "Together these used 3.3 vCPU-hours."]}}